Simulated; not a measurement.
{"formula": "Sc3ZrSn2N2", "space_group": "P3m1", "property": "electric field gradients and quadrupole couplings", "method": {"name": "r²SCAN", "program": "dft", "known_error": "In our tests on 74 crystals, 83 quadrupole couplings of various elements lay typically 10% from the measured ones, and within 25% four times in five, though small ones can be far off."}, "notes": ["The gradients are for atoms at rest. Vzz is the tensor's principal value of largest size. A coupling is the size of eQVzz/h, for the isotope's tabulated quadrupole moment Q (Stone, IAEA, INDC(NDS)-0833, 2021). A site's number counts its element's sites in the structure's order.", "Spin–orbit coupling is left out, which can move the gradients at and beside Sn. In our tests it moved some heavy elements' by next to nothing, and Bi's in Bi₂Se₃ by over half."], "values": {"sites": {"Sc1": {"Vzz_1e21_V_per_m2": 1.28, "asymmetry": 0.0, "Vzz_axis": "along c", "isotope": "45Sc", "quadrupole_coupling_size_MHz": 6.81, "highest_NQR_line_MHz": 1.46}, "Sc2": {"Vzz_1e21_V_per_m2": 1.23, "asymmetry": 0.0, "Vzz_axis": "along c", "isotope": "45Sc", "quadrupole_coupling_size_MHz": 6.56, "highest_NQR_line_MHz": 1.41}, "Sc3": {"Vzz_1e21_V_per_m2": 1.27, "asymmetry": 0.0, "Vzz_axis": "along c", "isotope": "45Sc", "quadrupole_coupling_size_MHz": 6.76, "highest_NQR_line_MHz": 1.45}, "Zr": {"Vzz_1e21_V_per_m2": 2.43, "asymmetry": 0.0, "isotope": "91Zr", "quadrupole_coupling_size_MHz": 10.4, "highest_NQR_line_MHz": 3.11}, "Sn1": {"Vzz_1e21_V_per_m2": -31.3, "asymmetry": 0.0}, "Sn2": {"Vzz_1e21_V_per_m2": -33.0, "asymmetry": 0.0}, "N1": {"Vzz_1e21_V_per_m2": 0.21, "asymmetry": 0.0, "isotope": "14N", "quadrupole_coupling_size_MHz": 0.105, "highest_NQR_line_MHz": 0.079}, "N2": {"Vzz_1e21_V_per_m2": -0.19, "asymmetry": 0.0, "isotope": "14N", "quadrupole_coupling_size_MHz": 0.096, "highest_NQR_line_MHz": 0.072}}}, "structure": {"cell": {"a": 3.29, "c": 14.508}, "sites": [["Sc", "1a", 0, 0, 0], ["Sc", "1a", 0, 0, 0.3354], ["Sc", "1b", "1/3", "2/3", 0.4985], ["Zr", "1b", "1/3", "2/3", 0.832], ["Sn", "1a", 0, 0, 0.6647], ["Sn", "1b", "1/3", "2/3", 0.1681], ["N", "1c", "2/3", "1/3", 0.416], ["N", "1c", "2/3", "1/3", 0.9226]], "relaxed_in": "r²SCAN", "starting_structure": "a calculated one from the Open Quantum Materials Database"}, "ground_state": {"method": "r²SCAN", "program": "dft", "energy_above_hull_meV_per_atom": 52, "magnetic_order": "none"}, "notes_on_the_results": {"notes": ["At Zr, Sn1, Sn2, N1 and N2, a coarser mesh of k-points may change the gradient by up to a quarter, or by 0.04 × 10²¹ V/m² where it is small."]}, "run_times": {"this_property": ["r²SCAN single point with electric field gradients, 2 runs (8 atoms): 12 s (1,805 k-points) and 22 s (3,750 k-points) on 16 vCPUs (AMD EPYC)."]}}